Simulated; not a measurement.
{"formula": "TiVRuSn", "space_group": "F-43m", "property": "magnetocrystalline anisotropy and orbital moments", "method": {"name": "r²SCAN with spin–orbit coupling, by second variation with a local stand-in for r²SCAN's exchange–correlation kernel in the spins' response", "program": "dft", "known_error": "We haven't tested its orbital moments against measurements."}, "notes": ["Orbital moments are means over a site's atoms, within atomic spheres, in second variation, and positive where parallel to the atom's spin.", "The finest k-mesh has 729 points, with 48 empty bands and a smearing of 0.1 eV.", "The remaining notes are on the crystal's structure and ground state.", "r²SCAN can give a metal moments that are too large, or that the real one lacks, and can choose the wrong order."], "structure": {"cell": {"a": 6.338}, "sites": [["Ti", "4a", 0, 0, 0], ["V", "4c", 0.25, 0.25, 0.25], ["Ru", "4d", 0.75, 0.75, 0.75], ["Sn", "4b", 0.5, 0.5, 0.5]], "relaxed_in": "r²SCAN", "starting_structure": "a calculated one from the Alexandria database"}, "values": {"anisotropy_constant_MJ_per_m3": null, "spin_magnetisation_T": 0.55, "orbital_moments_μB": {"spins along a": {"Ti": 0.007, "V": -0.007, "Ru": -0.002}}}, "ground_state": {"method": "r²SCAN", "program": "dft", "energy_above_hull_meV_per_atom": 0, "magnetic_order": "ferromagnetic"}, "notes_on_the_results": {"notes": ["Spin–orbit coupling is added to the collinear state by second variation. In r²SCAN the spin moments within atomic spheres are Ti 0.13, V 2.37, Ru 0.10 μB.", "The crystal and its order are cubic, so to second order in the coupling no direction is favoured. The fourth-order constant that is left isn't calculated. In a metal it is usually some hundredths of a MJ/m³, but can be much more where an atom has a large orbital moment.", "The remaining notes are on the crystal's structure and ground state.", "Spin–orbit coupling takes the ground state's density of states at the Fermi level from 0.04 to 0.07 per eV per atom."]}, "run_times": {"this_property": ["r²SCAN single point with force-theorem magnetic anisotropy (4 atoms, 9×9×9 k-mesh, spin-polarised): 22 s on 4 vCPUs (AMD EPYC)."]}}